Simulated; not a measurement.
{"formula": "Zr3Rh4In", "space_group": "Pmma", "property": "Bader charges", "method": {"name": "r²SCAN, with Bader's analysis of the density", "program": "our DFT code", "known_error": "In our tests on over 100 crystals, our DFT code's and VASP's mean charges of an element differed by 0.01 e in the median, and by about 0.3 e at most, in perchlorates, where our DFT code's match a calculation with all the electrons."}, "notes": ["Sites are numbered by element in the order of the structure's list, and are given only where an element's atoms differ by 0.05 e or more.", "A Bader charge is not an oxidation state: in a salt it's usually smaller, and in an alloy it also counts how the atoms share the space.", "Our own script averages the atoms' charges, and gives any maximum of the density on a bond between two like atoms of a non-metal or metalloid to those atoms.", "Electrons between the atoms, as in an electride, count as an atom's unless the density has a maximum there."], "structure": {"cell": {"a": 9.373, "b": 6.298, "c": 4.707}, "sites": [["Zr", "2a", 0, 0, 0], ["Zr", "2e", 0.25, 0, 0.4831], ["Zr", "2f", 0.25, 0.5, 0.4729], ["Rh", "4h", 0, 0.2421, 0.5], ["Rh", "4k", 0.25, 0.2442, 0.9656], ["In", "2b", 0, 0.5, 0]], "relaxed_in": "r²SCAN", "starting_structure": "a calculated one from the Alexandria database"}, "values": {"mean_charges_e": {"Zr": 1.63, "Rh": -1.31, "In": 0.33}, "charges_of_unlike_sites_e": {"Zr1": 1.68, "Zr2": 1.62, "Zr3": 1.61}, "mean_basin_volumes_Å3": {"Zr": 13.2, "Rh": 20.6, "In": 17.0}}, "ground_state": {"method": "r²SCAN", "program": "our DFT code", "energy_above_hull_meV_per_atom": 56, "magnetic_order": "none"}, "run_times": {"this_property": ["Our DFT code, r²SCAN single point with Bader charges (16 atoms, 320 k-points): 24 s on 16 vCPUs (Intel Xeon)."]}}